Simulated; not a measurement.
{"formula": "AlSb", "space_group": "F-43m", "property": "relaxed structure and ground state", "method": {"name": "r²SCAN-L", "program": "VASP 6.6.1", "in_general": "The crystal is relaxed with density functional theory in VASP, a plane-wave PAW code, using r²SCAN-L, a meta-GGA functional that takes the density's Laplacian in place of the orbitals' kinetic energy, with spin. DFT starts from a learned potential's guess (PET-MAD or PET-OMat) where that lies near the starting structure, and from the starting structure too where the guess goes far. A few collinear magnetic orders are tried wherever a moment survives, and the relaxation keeps the starting symmetry unless such an order lowers it. All this is at 0 K, for perfectly ordered crystals, without zero-point energy, spin–orbit coupling, a Hubbard U or long-range dispersion forces. VASP gives the energies, forces and stresses, and our own optimiser moves the atoms and the cell, with the stress corrected for the finite cutoff. With moments it converges badly in VASP at these settings. In our tests on 16 small magnets a tenth of its runs failed, and only four crystals had a result after four or more hours on 16 CPUs. Four elements that it doesn't take here converged in it to energies that seem too low by over 0.1 eV per atom, and a compound could do the same.", "caveats": ["In our tests this functional took one or more elements, which it isn't run on, to energies that seem too low by over 0.1 eV per atom. A compound could do the same."]}, "values": {"volume_Å3_per_atom": 29.46, "density_g_per_cm3": 4.19, "formation_energy_eV_per_atom": -0.271, "band_gap_eV": 1.47, "least_direct_gap_eV": 1.78, "magnetic_order": "none"}, "structure": {"cell": {"a": 6.177}, "sites": [["Al", "4a", 0, 0, 0], ["Sb", "4c", 0.25, 0.25, 0.25]], "relaxed_in": "r²SCAN-L", "starting_structure": "a measured one from the Crystallography Open Database", "before_relaxation": {"space_group": "F-43m", "cell": {"a": 6.126}, "sites": [["Al", "4a", 0, 0, 0], ["Sb", "4c", 0.25, 0.25, 0.25]]}}, "measured": ["Measured at an unlisted temperature: a = 6.135 Å (Wyckoff, Crystal Structures, volume 1, 1963; COD 9008832). The relaxed volume is 2.1% larger.", "The calculation began from the structure of COD 1010152 (Owen and Preston, Proceedings of the Physical Society of London, 1923, doi:10.1088/1478-7814/36/1/339)."], "notes_on_the_results": {"notes": ["Relaxed AlSb: space group F-43m, 2 atoms in the primitive cell, 29.46 Å³ per atom, 4.19 g/cm³", "Neighbours: Al has 4 Sb at 2.67 Å [tetrahedron]. Sb has 4 Al at 2.67 Å [tetrahedron].", "Formation energy: −0.271 eV per atom, from fcc Al (space group Fm-3m) and rhombohedral Sb (space group R-3m).", "Magnetism: no moments survive from a start with parallel spins.", "Band gap (r²SCAN-L): 1.47 eV, indirect, from Γ to a point near k = (0.86, 0, 0). The least direct gap is 1.78 eV, at Γ. Here k is in the reciprocal axes of the conventional cell."]}, "run_times": {"this_calculation": ["VASP, r²SCAN-L single point, 2 runs (2 atoms): 96 s (5×5×5 k-mesh, spin-polarised, light settings) and 4.0 min (7×7×7 k-mesh) on 4 vCPUs (Intel Xeon).", "The learned potential PET-OMat, finite-difference Hessian to precondition DFT's relaxation (2 atoms): 9 s on 4 vCPUs (AMD EPYC).", "VASP, r²SCAN-L relaxation (2 atoms, 5×5×5 k-mesh, 3 steps): 15 min on 4 vCPUs (Intel Xeon).", "VASP, r²SCAN-L single point with band energies (2 atoms, 6×6×6 k-mesh, bands at 73 k-points): 1.9 min on 4 vCPUs (Intel Xeon).", "Together these used 92 vCPU-minutes."]}}